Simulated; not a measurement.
{"formula": "Cd4B6O13", "space_group": "I-43m", "property": "relaxed structure and formation energy", "method": {"name": "r²SCAN", "program": "dft", "known_error": "On oxides and halides in our tests, it missed measured formation enthalpies by 0.07 eV per atom and volumes by 1% on average. Its competing phases and elements may have used any of our builds. Put on one zero, their energies agreed within 0.13 meV per atom in nine of ten, but about one magnetic run in fifty ended in another state."}, "notes": ["A learned potential took the relaxation's first steps, and DFT finished it. No distortion of lower symmetry was looked for, except any that an order of spins or orbitals brings, so the crystal may be unstable against one.", "The hull is built from a list of measured and predicted phases of these elements, in the same method. Most of those were relaxed by a learned potential and then loosely by DFT, which in a few left the potential's cell as it was.", "A label such as O1 counts that element's sites, in the structure's order.", "The formation energy is relative to hcp Cd, α-rhombohedral B and O₂ molecules.", "Our list of phases has no other structure of this formula, so none was compared.", "The relaxed crystal is itself among the listed phases, one from the Materials Project.", "The gap in r²SCAN is typically 20 to 30% too narrow, by our tests."], "structure": {"cell": {"a": 7.806}, "sites": [["Cd", "8c", 0.1586, 0.1586, 0.1586], ["B", "12d", 0.25, 0.5, 0], ["O", "2a", 0, 0, 0], ["O", "24g", 0.1462, 0.1462, 0.4387]], "relaxed_in": "r²SCAN", "before_relaxation": {"source": "a calculated one from the Materials Project", "space_group": "I-43m", "cell": {"a": 7.892}, "sites": [["Cd", "8c", 0.1588, 0.1588, 0.1588], ["B", "12d", 0.25, 0.5, 0], ["O", "2a", 0, 0, 0], ["O", "24g", 0.1464, 0.1464, 0.4396]]}}, "values": {"formation_energy_eV_per_atom": -2.155, "energy_above_hull_meV_per_atom": 24, "cohesive_energy_eV_per_atom": 5.56, "band_gap_eV": 2.97, "gap_is_direct": false, "least_direct_gap_eV": 3.08, "density_g_per_cm3": 5.04, "volume_Å3_per_atom": 10.34, "magnetic_order": "none", "dimensions_of_bonding": 3, "is_polar": false, "nearest_neighbours_Å": {"B–O": 1.48, "Cd–O": 2.14}, "neighbours": {"Cd": "7 O (1 at 2.14, 3 at 2.19 and 3 at 2.76 Å)", "B": "4 O at 1.48 Å", "O1": "4 Cd at 2.14 Å", "O2": "2 B at 1.48 Å (138° apart) and 2 Cd at 2.19 and 2.76 Å"}, "shortest_distances_of_other_pairs_Å": {"Cd–B": 3.02, "Cd–Cd": 3.5}, "lowest_mixture_of_other_formulas": [{"formula": "Cd2B2O5", "space_group": "P-1", "share_of_atoms": 0.652, "formation_energy_eV_per_atom": -2.055, "structure_is_from": "the Materials Project"}, {"formula": "CdB4O7", "space_group": "Pbca", "share_of_atoms": 0.348, "formation_energy_eV_per_atom": -2.412, "structure_is_from": "the Materials Project"}], "energy_above_that_mixture_meV_per_atom": 24}, "notes_on_the_results": {"notes": ["Through its 7 O, Cd shares edges with 6 B, and corners with 9 Cd. Through its 4 O, B shares edges with 4 Cd, and corners with 4 B (B–O–B 138°).", "No moments survive from a start with parallel spins.", "The band gap is indirect, from N to Γ. The least direct gap lies at Γ."]}, "run_times": {"relaxation_and_ground_state": ["The learned potential PET-MAD, first guess at the structure, which DFT may not use (23 atoms): 12 s on 4 vCPUs (AMD EPYC).", "r²SCAN single point, 2 runs (23 atoms): 17 s (32 k-points, spin-polarised) and 22 s (6×6×6 k-mesh) on 4 vCPUs (Intel Xeon).", "r²SCAN relaxation (23 atoms, 32 k-points, 4 steps): 12 s on 4 vCPUs (Intel Xeon 6975P-C).", "r²SCAN single point with band energies, 2 runs (23 atoms, 32 k-points): 9 s (bands at 19 k-points) and 11 s (bands at 7 k-points) on 4 vCPUs.", "Together these used 5.5 vCPU-minutes."]}}